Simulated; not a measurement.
{"formula": "Na2In2SiS6", "space_group": "Cc", "property": "spin–orbit splittings at the band edges", "method": {"name": "r²SCAN with spin–orbit coupling", "program": "dft", "known_error": "In our tests on 11 semiconductors with no atom heavier than tellurium, r²SCAN's split-off energies were typically 5% under the measured ones (in Carrier and Wei, arXiv:cond-mat/0403409), while its gaps are usually too narrow, and its spin splittings have had only one test against measurement (Sakano et al., arXiv:1205.3005)."}, "notes": ["The bands, and so the gap, were made self-consistent with spin–orbit coupling, with no atom moved.", "Coordinates of k are in the reciprocal axes of the conventional cell.", "The remaining notes are on the crystal's structure and ground state.", "The gap in r²SCAN is typically 20 to 30% too narrow, by our tests."], "structure": {"cell": {"a": 12.023, "b": 7.901, "c": 12.318, "beta": 108.26}, "sites": [["Na", "4a", 0, 0.0718, 0], ["Na", "4a", 0.2199, 0.2915, 0.6811], ["In", "4a", 0.0433, 0.4116, 0.3175], ["In", "4a", 0.3606, 0.0524, 0.0157], ["Si", "4a", 0.2978, 0.2176, 0.2592], ["S", "4a", 0.0235, 0.279, 0.4901], ["S", "4a", 0.2235, 0.0071, 0.3188], ["S", "4a", 0.2243, 0.2354, 0.079], ["S", "4a", 0.256, 0.4432, 0.3359], ["S", "4a", 0.421, 0.2045, 0.6333], ["S", "4a", 0.4841, 0.2181, 0.3083]], "relaxed_in": "r²SCAN", "starting_structure": "a measured one from the Crystallography Open Database"}, "values": {"r²SCAN_gap_without_the_coupling_eV": 2.85, "r²SCAN_gap_with_the_coupling_eV": 2.85, "valence_top_at": "near k = (0, 0.08, 0)", "conduction_bottom_at": "Γ", "valence_spin_splitting_meV": 7, "valence_spin_splitting_coefficient_α_eV_Å": 0.07, "conduction_spin_splitting_meV": 0, "conduction_spin_splitting_coefficient_α_eV_Å": "under 0.05"}, "measured": ["Measured: band gap 3.27 eV (monoclinic)."], "ground_state": {"method": "r²SCAN", "program": "dft", "energy_above_hull_meV_per_atom": 0, "magnetic_order": "none"}, "notes_on_the_results": {"notes": ["Without the coupling, neither edge is a threefold level that lies clear of the other bands, so no split-off energy is given.", "Spins at the valence edge: the band's two branches lie 7.2 meV apart. The edge lies 0.066 Å⁻¹ from Γ, where time reversal makes them meet, and 2.4 meV higher than the band there. Near Γ they part by 2αk, with a linear coefficient α of 0.07 eV Å along [0 1 0], 0.05 roughly along [1 0 −3], and next to nothing at right angles to both. The spins circle round the point at right angles to k, in Rashba's pattern. Their component along any one axis makes up at most 66% of their squared length, with each direction of k weighted by its splitting squared. Rashba's pattern makes up 97% of the spins' squared length, with the same weights.", "Spins at the conduction edge: the band's two branches lie within 1 meV of each other. Near Γ they have no splitting that is linear in k, or one with a coefficient under 0.05 eV Å. The fit gives about 0.007, which is too small to be resolved here."]}, "run_times": {"this_property": ["r²SCAN+SOC single point with band energies (22 atoms, 24 k-points, with a search for the band edges over many further k-points): 2.6 min on 16 vCPUs (Intel Xeon)."]}}